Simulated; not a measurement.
{"formula": "ThIr2", "space_group": "Fd-3m", "property": "Raman spectrum", "method": {"name": "harmonic modes at Γ, from force constants by perturbation theory in r²SCAN", "program": "The DFT code, with our own scripts for the modes and their symmetries", "known_error": "In our tests on 8 metals, half of 23 measured Raman lines were met within 2.1%, but three were 13 to 15% off; none of those crystals had an imaginary mode at Γ."}, "notes": ["The lines' areas aren't calculated.", "The k-points can move a metal's low modes far: in our tests a denser mesh raised one by half in one metal, and made a large imaginary one real in another.", "The vibrations are calculated without spin–orbit coupling, which can shift them with such heavy atoms."], "caution": "Some of these results are doubtful; see the notes after them.", "values": {"lines_allowed_by_symmetry": 1, "strongest_line_cm-1": null, "strongest_line_percent_of_area": null, "strongest_line_efficiency_1e-9_per_cm_per_sr": null, "total_efficiency_1e-9_per_cm_per_sr": null, "lines": [{"frequency_cm-1": 97, "symmetry": "T2g", "kinetic_energy_and_motion": "Th 100%"}], "optical_modes_by_where_symmetry_allows_them": {"Raman": "T2g", "infrared": "2T1u", "neither Raman nor infrared": "A2u + Eu + T2u"}}, "structure": {"origin_choice": 2, "cell": {"a": 7.676}, "sites": [["Th", "8a", 0.125, 0.125, 0.125], ["Ir", "16d", 0.5, 0.5, 0.5]], "relaxed_in": "r²SCAN", "starting_structure": "a measured one from the Crystallography Open Database"}, "ground_state": {"method": "r²SCAN", "program": "dft", "energy_above_hull_meV_per_atom": 7, "magnetic_order": "none"}, "notes_on_the_results": {"notes": ["In r²SCAN the crystal has no gap, so any laser would be in resonance.", "No strongest line or area counts as a value, since the structure is unstable as calculated.", "An imaginary frequency means that in r²SCAN the crystal would distort along that vibration. Moving the atoms along the vibration at 36i cm⁻¹ would lower the space group to I-42d, R32 or Ima2, or further, depending on how its components are combined.", "An imaginary mode, T2u at 36i cm⁻¹, isn't Raman-active, and so isn't among the lines.", "Its harmonic spectrum, by frozen waves, has a mode of 32i cm⁻¹ at Γ, so the crystal may distort at 0 K, and all of this is for the undistorted structure."]}, "run_times": {"this_property": ["r²SCAN DFPT Γ-point phonons with their ground state (6 atoms, 9×9×9 k-mesh): 2.6 min on 16 vCPUs (Intel Xeon)."]}}